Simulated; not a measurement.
{"what": "Decomposition of MoO2Cl in the gas", "formula": "MoO2Cl", "about": "The first step by which one uncharged molecule falls into two, in the gas, which competes with atomic layer deposition. Routes of several steps, chains of radicals, reactions between molecules and those on surfaces weren't searched, and any of them can be far faster. The molecule is a precursor, a co-reactant or a possible by-product of a cycle that deposits a conductor, and may never have been made. Formulas show which atoms are joined, and no multiple bonds.", "method": {"program": "The DFT code, in Gaussian basis sets, with all electrons and scalar relativity (X2C), but for the values that are marked as in plane waves.", "search": "The learned potential OrbMol-v2 searched each species' shapes, conformers and spins. It also ranked the breaking of every bond outside a ring, and the usual eliminations, in which an atom or group moves through a ring of up to six to another that then leaves. It sought the saddles of up to six with low products. DFT followed the loss of each ligand from a metal, and what the potential found likeliest of the rest. Retro-ene steps, those that break two bonds of a ring, and most within one alkyl group weren't searched.", "structures": "The lowest few forms of each low spin, and the saddles, were relaxed in PBE0-D3(BJ), which also gave the harmonic vibrations. That used x2c-TZVPPall on C and H, and the energies' basis on other atoms.", "energies": "Single points on those structures, each with a search for lower electronic states, in x2c-TZVPPall (quadruple zeta from K on) with added diffuse functions, and with no counterpoise correction. Open shells are unrestricted, and so is a singlet where that lowers it. Each species has the spin that is lowest in ωB97M-V, which is the main method, and a saddle has the molecule's. ωB97M(2) is a double hybrid, which can fail badly for a partly filled d shell.", "CCSD(T)": "On restricted Hartree–Fock orbitals, in x2c-TZVPPall, plus MP2's change on going to x2c-QZVPPall with added diffuse functions. Hf to Hg instead have cc-pwCVTZ-PP and cc-pwCVQZ-PP, with core potentials. The valence is correlated, with any shells just under it. It isn't extrapolated to a complete basis.", "plane_waves": "Four functionals that are used on metals' surfaces are shown for comparison, and enter no rate. They are PAW single points on the same structures and spins, with 10 Å or more between periodic images, and cutoffs centred on 510 or 570 eV. RPBE has no dispersion, and optB88-vdW is close kin to rev-vdW-DF2, so their agreement shows little.", "thermal_terms": "An ideal gas of rigid rotors with unscaled harmonic vibrations, in one conformer. The entropy of modes under about 100 cm⁻¹ is damped by Grimme's formula. All the methods share these terms, and the spin–orbit shift.", "charges_and_bond_orders": "Intrinsic charges come from the DFT code's own form of intrinsic atomic orbitals, and bond orders are Wiberg–Mayer indices in similar orbitals.", "rates": "A channel with a saddle has transition-state theory's rate, with no tunnelling. One without is a rough ceiling, as no path was calculated: the equilibrium constant, times the rate at which its products would rejoin at every collision of hard spheres 5 Å across. That ceiling and kT/h cap every channel. A barrier to rejoining, a change of spin or the need to line up can make the real rate lower by powers of ten. Each is then slowed to 100 Pa of N2 by Lindemann and Hinshelwood's formula, with strong collisions and harmonic states. They're forward rates alone, and an error of 10 kJ/mol changes one 8-fold at 300 °C. The shared entropies' error can be tenfold too, and isn't in the spread."}, "check_against_measurements": "On 30 measured transition metals' bond enthalpies (nearly all to F, Cl or methyl, and none of them to Zr or Hf), ωB97M-V is off by a mean of 18 kJ/mol (4.8%), and passes the marks that were set beforehand. Against 5 measured rates of silanes' and aluminium alkyls' eliminations at high pressure, the rates were off by a mean factor of 18.1 in ωB97M-V, 19.8 in PBE0-D3(BJ) and 86.0 in r²SCAN-D4. As free-energy barriers, in ωB97M-V, 8 differences between them of over 0.2 eV (0.68 on average) were 29% off, and 100% had the right sign. So ωB97M-V missed our pass mark (tenfold, with differences under 50% off and 85% right in sign). No transition metal's rate was checked, nor the slowing at low pressure.", "searched": {"starts_of_the_molecule": 20, "channels_ranked_by_the_learned_potential": 3, "saddles_sought": 0, "saddles_that_it_found": 0}, "doubts": ["Some of these results are doubtful; see the notes after them."], "channels": [{"reaction": "MoO2Cl → MoO2 + Cl", "how": "a ligand leaves the metal", "products_less_the_molecule": {"enthalpy_at_298_K_kJ_per_mol": {"ωB97M-V": 442.1, "PBE0-D3(BJ)": 441.4, "r²SCAN-D4": 452.2, "ωB97M(2)": 450.2, "CCSD(T)": 440.6}, "agreement": "They agree on its sign, and span 12 kJ/mol, or 3% of ωB97M-V's.", "the_same_in_plane_waves": {"rev-vdW-DF2": 453.0, "r²SCAN+rVV10": 453.3, "optB88-vdW": 447.7, "RPBE": 425.1}, "spin–orbit_shift_within_those_kJ_per_mol (self-consistent two-component PBE0's)": -3.9, "PBE0-D3(BJ)_entropy_at_298_K_and_1_bar_J_per_mol_K": 121}, "ceiling_on_the_forward_rate_at_300_°C": {"log10_per_s_in_100_Pa_of_N2": {"ωB97M-V": -26.8, "PBE0-D3(BJ)": -26.7, "r²SCAN-D4": -27.7, "ωB97M(2)": -27.5, "CCSD(T)": -26.7}, "in_ωB97M-V": {"at_high_pressure": {"log10_per_s": -24.1, "Arrhenius_energy_kJ_per_mol": 441, "log10_of_the_prefactor_per_s": 16.0}, "log10_of_the_share_of_10_Pa_of_this_reactant_that_this_step_alone_would_split_at_equilibrium": -15.0}}}, {"reaction": "MoO2Cl → MoOCl + O", "how": "a ligand leaves the metal", "products_less_the_molecule": {"enthalpy_at_298_K_kJ_per_mol": {"ωB97M-V": 589.4, "PBE0-D3(BJ)": 586.6, "r²SCAN-D4": 630.1, "ωB97M(2)": 623.8, "CCSD(T)": 604.4}, "agreement": "They agree on its sign, and span 44 kJ/mol, or 7% of ωB97M-V's.", "the_same_in_plane_waves": {"rev-vdW-DF2": 684.8, "r²SCAN+rVV10": 634.3, "optB88-vdW": 673.4, "RPBE": 638.0}, "spin–orbit_shift_within_those_kJ_per_mol (self-consistent two-component PBE0's)": -1.0, "PBE0-D3(BJ)_entropy_at_298_K_and_1_bar_J_per_mol_K": 142}, "ceiling_on_the_forward_rate_at_300_°C": {"log10_per_s_in_100_Pa_of_N2": {"ωB97M-V": -39.5, "PBE0-D3(BJ)": -39.2, "r²SCAN-D4": -43.0, "ωB97M(2)": -42.5, "CCSD(T)": -40.8}, "in_ωB97M-V": {"at_high_pressure": {"log10_per_s": -36.3, "Arrhenius_energy_kJ_per_mol": 588, "log10_of_the_prefactor_per_s": 17.3}, "log10_of_the_share_of_10_Pa_of_this_reactant_that_this_step_alone_would_split_at_equilibrium": -21.1}}}], "these_channels_together": {"conditions": "10 Pa of the vapour in 100 Pa of N2. In ωB97M-V at 300 °C the fastest is MoO2Cl → MoO2 + Cl, which has only a ceiling. It's for single molecules, with no oligomer counted.", "fastest_of_them_at_300_°C": "the same in every method", "log10_of_the_ceiling_on_the_forward_rate_per_s": {"100 °C": {"ωB97M-V": -47.8, "PBE0-D3(BJ)": -47.7, "r²SCAN-D4": -49.2, "ωB97M(2)": -48.9, "CCSD(T)": -47.7}, "200 °C": {"ωB97M-V": -35.1, "PBE0-D3(BJ)": -35.0, "r²SCAN-D4": -36.1, "ωB97M(2)": -35.9, "CCSD(T)": -34.9}, "300 °C": {"ωB97M-V": -26.8, "PBE0-D3(BJ)": -26.7, "r²SCAN-D4": -27.7, "ωB97M(2)": -27.5, "CCSD(T)": -26.7}, "400 °C": {"ωB97M-V": -21.0, "PBE0-D3(BJ)": -21.0, "r²SCAN-D4": -21.8, "ωB97M(2)": -21.6, "CCSD(T)": -20.9}}, "spread_across_methods_in_powers_of_ten": {"100 °C": 1.6, "200 °C": 1.2, "300 °C": 1.0, "400 °C": 0.8}, "°C_at_which_the_ceiling_on_the_forward_rate_reaches_0.01_per_s": {"ωB97M-V": "over 800", "PBE0-D3(BJ)": "over 800", "r²SCAN-D4": "over 800", "ωB97M(2)": "over 800", "CCSD(T)": "over 800"}, "°C_at_which_MoO2Cl → MoO2 + Cl_alone_would_split_1%_of_10_Pa_of_its_reactant_at_equilibrium": {"ωB97M-V": "over 800", "PBE0-D3(BJ)": "over 800", "r²SCAN-D4": "over 800", "ωB97M(2)": "over 800", "CCSD(T)": "over 800"}}, "species": [{"species": "MoO2Cl", "spin_in_ωB97M-V": "doublet", "spins_relaxed_in_DFT": ["doublet"], "in_PBE0-D3(BJ)": {"ligands": [{"ligand": "Cl", "count": 1, "distances_Å": {"Mo–Cl": [2.259]}, "summed_bond_order": 0.83, "intrinsic_charge_e": -0.4}, {"ligand": "O", "count": 2, "distances_Å": {"Mo–O": [1.671]}, "summed_bond_order": 1.93, "intrinsic_charge_e": -0.51}], "centre's_charge_e": {"intrinsic": 1.42, "Bader": 2.16}, "dipole_moment_D": 2.04, "highest_filled_level_eV": -7.58, "orbital_gap_eV": 3.74, "zero_point_energy_kJ_per_mol": 18.7, "entropy_at_298_K_J_per_mol_K": 321, "atoms_Å": "Mo 0.000 0.000 0.000; Cl 1.502 0.602 -1.576; O -0.110 -1.620 0.393; O -1.509 0.715 -0.047"}}, {"species": "MoO2", "spin_in_ωB97M-V": "triplet", "spins_relaxed_in_DFT": ["singlet", "triplet"], "other_low_spins'_electronic_energies_over_it_kJ_per_mol": {"broken-symmetry singlet": {"ωB97M-V": 22.9, "PBE0-D3(BJ)": 24.5, "r²SCAN-D4": 19.2, "ωB97M(2)": 23.1}}, "in_PBE0-D3(BJ)": {"ligands": [{"ligand": "O", "count": 2, "distances_Å": {"Mo–O": [1.682]}, "summed_bond_order": 1.94, "intrinsic_charge_e": -0.58}], "centre's_charge_e": {"intrinsic": 1.17, "Bader": 1.72}, "atoms_Å": "Mo 0.000 0.000 0.000; O 1.224 0.783 0.848; O -0.551 0.808 -1.369"}}, {"species": "Cl", "spin_in_ωB97M-V": "doublet"}, {"species": "MoOCl", "spin_in_ωB97M-V": "quartet", "spins_relaxed_in_DFT": ["doublet", "quartet"], "other_low_spins'_electronic_energies_over_it_kJ_per_mol": {"broken-symmetry doublet": {"ωB97M-V": 37.3, "PBE0-D3(BJ)": 48.6, "r²SCAN-D4": 44.7, "ωB97M(2)": 48.1}}, "in_PBE0-D3(BJ)": {"ligands": [{"ligand": "Cl", "count": 1, "distances_Å": {"Mo–Cl": [2.282]}, "summed_bond_order": 0.8, "intrinsic_charge_e": -0.47}, {"ligand": "O", "count": 1, "distances_Å": {"Mo–O": [1.661]}, "summed_bond_order": 2.1, "intrinsic_charge_e": -0.49}], "centre's_charge_e": {"intrinsic": 0.96, "Bader": 1.43}, "atoms_Å": "Mo 0.000 0.000 0.000; Cl 1.632 1.374 0.809; O -1.044 0.012 -1.292"}}, {"species": "O", "spin_in_ωB97M-V": "triplet", "other_low_spins'_electronic_energies_over_it_kJ_per_mol": {"broken-symmetry singlet": {"ωB97M-V": 85.8, "PBE0-D3(BJ)": 72.3, "r²SCAN-D4": 61.5, "ωB97M(2)": 87.5}}}], "relaxed_again_in_plane_waves": {"method": "From the same search, relaxed in rev-vdW-DF2 with the spin held, and with vibrations by finite differences. Its entropy is harmonic, at 1 bar, with softer modes raised to 50 cm⁻¹.", "species": [{"species": "MoO2Cl", "in_rev-vdW-DF2": {"spin": "doublet", "entropy_at_298_K_J_per_mol_K": 322, "wavenumbers_cm⁻¹_(imaginary_as_negative)": "134 165 312 431 955 990"}}]}, "notes_on_the_results": {"doubts": ["CCSD(T) is unsure for MoO2, whose T1 diagnostic is 0.040."]}, "run_times": ["search over shapes, conformers and spins, with the learned potential OrbMol-v2, 3 runs (3 to 4 atoms): 14 to 16 s each on 4 vCPUs (AMD EPYC, Intel Xeon).", "rev-vdW-DF2 relaxations and vibrations in plane waves, in the DFT code (4 atoms): 845 s on 8 vCPUs (AMD EPYC).", "single points in four functionals in plane waves, in the DFT code, 6 runs (1 to 4 atoms): 57 to 276 s each on 8 vCPUs (AMD EPYC).", "PBE0-D3(BJ) relaxations and vibrations, in the DFT code, 5 runs (1 to 4 atoms): 5 to 597 s each on 4 vCPUs (AMD EPYC).", "single points in four functionals, with PBE0's charges and bond orders, in the DFT code, 8 runs (1 to 4 atoms): 4 to 113 s each on 4 vCPUs (AMD EPYC).", "survey of the ways to fall apart, with the learned potential OrbMol-v2 (4 atoms): 25 s on 4 vCPUs (AMD EPYC).", "PBE0 single points without and with spin–orbit coupling, in the DFT code, 5 runs (1 to 4 atoms): 3 to 29 s each on 4 vCPUs (AMD EPYC).", "CCSD(T) in a triple-zeta basis, and MP2 in a quadruple-zeta one, in the DFT code, 2 runs (3 to 4 atoms): 26 to 66 s each on 8 vCPUs (AMD EPYC).", "CCSD(T) in a triple-zeta basis, and MP2 in a quadruple-zeta one, in the DFT code, 3 runs (1 to 3 atoms): 3 to 106 s each on 4 vCPUs (AMD EPYC)."]}